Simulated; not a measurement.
{"formula": "NdPS", "space_group": "Pnma", "property": "point defect", "of": {"defect": "Se on S's site", "site": ["S", "4c", 0.4844, 0.25, 0.6894]}, "method": {"name": "r²SCAN supercell at one k-point, searched from several starting structures in PBEsol, corrected for its size, and set against HSE06's band edges", "program": "VASP 6.6.1, with our DFT code for the band edges and the permittivity, and pydefect 0.10.1 for the correction"}, "notes": ["An electron that might trap itself beside it wasn't sought. Only the nearest neighbours are listed, so longer bonds may be left out.", "The remaining notes are on the crystal's structure and ground state.", "Nd is calculated as trivalent, with its 4f electrons held in the core, so their moment and levels are left out. Its PAW file is pslibrary's, regenerated with an added f projector that was set by agreement with VASP."], "caution": "Some of these results are doubtful; see the notes after them.", "structure": {"cell": {"a": 5.586, "b": 5.517, "c": 17.196}, "sites": [["Nd", "4c", 0.0164, 0.25, 0.148], ["Nd", "4c", 0.483, 0.25, 0.8626], ["P", "8d", 0.1949, 0.5451, 0.9972], ["S", "4c", 0.0124, 0.25, 0.3175], ["S", "4c", 0.4844, 0.25, 0.6894]], "relaxed_in": "r²SCAN", "starting_structure": "a calculated one from the Materials Project"}, "values": {"stable_charges": null, "transition_levels": null, "formation_energy_with_fermi_level_at_valence_band_top_eV": null, "formation_energy_with_fermi_level_in_mid_gap_eV": null}, "ground_state": {"method": "r²SCAN", "program": "our DFT code", "energy_above_hull_meV_per_atom": 0, "magnetic_order_without_4f_moments": "none"}, "notes_on_the_results": {"notes": ["Charges from +2 to −2 were calculated, in a supercell of 96 atoms whose images lie 11.2 Å apart. There, at one mean-value k-point, away from Γ, VASP relaxed 16 defect structures with PBEsol, and then, with r²SCAN, the best at each charge that the defect held. A relaxation stops, often at its first step in the second functional, once it is predicted to gain under 4 meV more in the first or 8 meV in the second, and that gain is counted. One that runs out of steps may have up to 50 meV left. The size correction (after Kumagai and Oba) uses a static permittivity of 15.6 to 17.6 by axis. Of two sites it is on the one that is lowest at a charge of 0, by 0.08 eV in PBEsol. Its other charges were started only there, and on another site its levels may differ.", "The band edges are HSE06's, by our DFT code, 0.8 eV apart. Aligned by the mean electrostatic potential, HSE06's valence-band top lies 0.26 eV below r²SCAN's, and its conduction-band bottom level with r²SCAN's, whose gap is 0.50 eV with the supercell's settings. The 4f electrons of Nd are held in the core, so any band edge, level or trapping that they would bring is left out. Unless it is said below, a deep level stays put while those edges move, so its depth changes by that edge's shift.", "The defect's levels aren't settled, since the search for a trapped hole found only one that is spread over many atoms, whose depth this method can't give.", "What follows is what came out all the same, and none of it is settled. The states that are counted give no level in the gap.", "At a charge of 0, it has 5 Nd at 2.91 to 3.02 Å and 4 S at 3.47 to 3.51 Å, where S had 5 Nd at 2.85 to 2.98 Å and 4 S at 3.49 to 3.53 Å.", "Formation energy, not settled: 0.05 eV with the Fermi level in mid-gap (0.05 eV at the valence-band top and 0.05 eV at the conduction-band bottom), under the conditions of growth that favour the defect most, with chemical potentials, counted from the elements at 0 K, of −0.96 eV for Se and −1.33 eV for S, in equilibrium with solid NdPSe (structure by analogy).", "The remaining notes are on the crystal's structure and ground state.", "Learned potentials relaxed some other structures of this formula and put them higher, and DFT didn't calculate them, so one may still be lower.", "In r²SCAN, a gap as narrow as this crystal's is often half the real one, or less."], "on_the_method": {"known_error": "This sort of defect wasn't checked systematically, but donors' levels deeper than 0.1 eV were 0.4 eV from measured ones on average, and anion vacancies' 0.6 eV; formation energies were 0.5 eV off for Schottky and Frenkel pairs, nearly all in halides, and a like calculation of neutral oxygen vacancies was 0.8 eV off."}}, "run_times": {"this_property": ["Our DFT code, r²SCAN single point (24 atoms, 18 k-points): 12 s on 4 vCPUs (AMD EPYC).", "Our DFT code, HSE06 single point with band energies (24 atoms, 36 k-points, bands at 5 k-points): 7.1 min on 32 vCPUs (AMD EPYC).", "Our DFT code, r²SCAN single point with band energies (24 atoms, 36 k-points, bands at 4 k-points): 25 s on 4 vCPUs (AMD EPYC).", "Our DFT code, r²SCAN DFPT Γ-point phonons, permittivity and Born charges with their ground state (24 atoms, 50 k-points, 6×6×6 k-mesh for the field's response in a reduced basis): 22 min on 16 vCPUs (AMD EPYC).", "pydefect, finite-size charge corrections, 25 runs: 2 to 3 s each on 4 vCPUs (AMD EPYC), summing to 63 s.", "Its runs, timed or not, include those on the perfect crystal, and any on an element, but not those behind its hull of competing phases."]}}